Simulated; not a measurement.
{"subject": "AlN with Te on 1.39% of the N sites (6.7×10²⁰ cm⁻³)", "series": ["Dopants on 1.39% of the N sites of AlN (6.7×10²⁰ cm⁻³)", "Te on N in AlN"], "host": {"name": "AlN", "space_group": "P6_3mc", "conventional_vectors_ang": {"a": [3.107, 0.0, 0.0], "b": [-1.554, 2.691, 0.0], "c": [0.0, 0.0, 4.979]}, "about": "Its lattice was relaxed beforehand in our DFT code, with r²SCAN.", "conduction_edge_at": "Γ", "valence_edge_at": "Γ"}, "cell": {"about": "One neutral dopant in a periodic cell with the undoped lattice, so the dopants form an ordered array, all of them substitutional, with no pairs, clusters or compensating defects. It doesn't show whether so much can be dissolved, or how much of it would be active in a real sample. In particular, one neutral dopant can't form a negative DX centre by taking another's electron.", "formula": "Al72N71Te", "nearest_dopants_apart_ang": 10.8, "vectors_ang": [[9.321, -5.382, 0.0], [0.0, -10.763, 0.0], [0.0, 0.0, -14.937]]}, "structure": {"method": "r²SCAN in VASP 6.6.1 (our patched build), on a k-mesh of 3×3×3, through Γ, with our own optimiser. PBEsol first relaxed 6 starts with no symmetry in a cell of 72 atoms: the dopant on its site, with its neighbours moved out or in, with a bond broken in either of two ways, and shaken. r²SCAN then relaxed the lowest few there, each with the symmetry that it nearly had, and the best once more with no symmetry and a bond stretched. The lowest, and up to three others that might be lower at this concentration, were then relaxed in this cell. A form with less symmetry is taken only if it's lower by about 0.03 eV. In r²SCAN, a dopant whose valence differs from the replaced atom's began with a moment, and unless one is given lost it, or was lower without it. A hybrid's own relaxation, which wasn't run, might trap a carrier that this leaves free.", "site": "N site, beside 4 Al", "point_group": "m", "keeps_the_site's_symmetry": false, "dopant's_move_ang": 0.13, "bonds_ang": ["Al 2.403", "Al 2.403", "Al 2.459", "Al 2.467"], "moment_bohr_magnetons": 1.0, "the_replaced_atom's_bonds_ang": ["Al 1.888", "Al 1.888", "Al 1.888", "Al 1.900"], "atoms_near_the_dopant_ang": ["Te 0.000 0.000 0.000", "Al 1.913 -1.191 0.833", "Al -1.913 -1.191 0.833", "Al 0.000 2.293 0.887", "Al 0.000 -0.098 -2.465", "N 0.000 1.770 -2.557", "N 1.652 2.649 0.028", "N -1.652 2.649 0.028", "Al 0.000 -0.109 3.153", "N 1.621 -1.035 -2.535", "N -1.621 -1.034 -2.535", "N 0.000 1.727 2.708", "N 3.228 -0.129 0.081", "N -3.228 -0.128 0.081", "N 1.615 -2.847 0.081", "N -1.616 -2.847 0.081", "N 1.610 -1.037 2.668", "N -1.610 -1.037 2.668", "Al -1.556 2.595 -1.848", "Al 1.556 2.595 -1.848", "Al 3.105 1.675 0.672", "Al -3.105 1.675 0.672", "Al 3.124 -0.119 -1.834", "Al -3.124 -0.119 -1.834", "Al 1.567 -2.789 -1.834", "Al -1.567 -2.789 -1.834", "Al 0.000 -3.646 0.673"], "other_forms": [{"energy_over_it_eV": 0.44, "site": "N site, beside 4 Al", "point_group": "3m", "keeps_the_site's_symmetry": true, "dopant's_move_ang": 0.07, "bonds_ang": ["Al 2.426", "Al 2.426", "Al 2.426", "Al 2.467"], "moment_bohr_magnetons": 0.92}]}, "lattice_strain": {"method": "r²SCAN in VASP 6.6.1 (our patched build): the doped cell's stress, less the undoped cell's and corrected for the plane waves' cutoff and the forces left on its atoms, over the host's stiffness. This is the strain that would free the cell, to first order, averaged over the dopant's orientations. It includes the free carriers' own effect. The bands below are at the undoped lattice, and the gap's further change is the undoped host's under this strain, in r²SCAN.", "known_error": "Against measured lattices, for 17 dopants in Si, Ge, diamond, GaAs, GaSb and two oxides, the median error in the strain over the dopants' density was 0.25 Å³, or 9%, with every sign right, which passed our check. In those oxides, Nb's in SrTiO₃ was 1% too large, and Sn's in In₂O₃ 37% too small. It has no layered host.", "mean_linear_strain_percent": 0.551, "by_axis_percent": {"across c": 0.515, "along c": 0.624}, "linear_strain_over_the_dopants'_density_ang3": 8.26, "gap's_further_change_eV": -0.146}, "bands": {"method": "Each method is a self-consistent run in VASP 6.6.1 (our patched build) on the structure above, with a Gaussian smearing of 0.08 eV and no spin–orbit coupling. Our own script unfolds its orbitals by projecting them on the host's Bloch states. A doped cell's band edge is where most of the weight of the host's edge state has gone, so the dopant's own states may lie in the gap beyond it. Where the dopant splits degenerate states, an edge or valley is the mean of those that fold onto one k-point of the cell. Changes are from the same cell with no dopant, and an edge's own shift is against the mean potential at the cores of the host's atoms beyond the dopant's neighbours. A share on an atom is that of the weight within all the atoms' spheres. Carriers count as free where over half of their orbital (or 35%, if that gives a whole number of them) lies on the host's few states nearest the edge, or nearly all on its nearest dozen, and the edge itself holds some. Two filled orbitals that share one such state evenly count as one. The plane waves reach 430 eV, with the PAW files Al_GW, N_GW and Te_GW. Levels are from the doped cell's valence edge, and their ranges are over the k-points that were run. The dopant's own are the states with over a quarter of their weight on it, within the energies that were looked at. For these levels, an edge that isn't well defined is taken as the undoped cell's, aligned by the potential at the cores, or, in a cell with no free carriers or partly filled band, as its lowest empty level, if that is higher.", "known_error": "Which of a dopant's carriers are bound, and its own levels, weren't checked against measurements, and one dopant in a cell can't be a mixture of charge states. Mo on 6.25% of In₂O₃'s In sites has no free electrons here in HSE06, though measured Mo-doped films have 2 to 5×10²⁰ cm⁻³. In our tests on F in ZnO and Al in Si, a cutoff of 620 eV with finer grids moved the meta-GGAs' change of gap, Fermi level and mass by at most 1%. For Al in 54 atoms of Si, a finer k-mesh moved HSE06's by 3%, 1% and under 1%. The array's shape matters. For 147 dopants in two shapes of cell, scaled to one concentration, r²SCAN's change of gap differed by a median of 0.012 eV (28% of it), and for one in ten by over 0.04 eV, or more than its own size.", "r²SCAN, a meta-GGA": {"k_mesh": "3×3×3, through Γ", "spin": "It was started with a moment, and the array's moments are all parallel. An edge's level is the two spins' mean.", "outcome": "It gives no free carriers.", "moment_bohr_magnetons": {"cell": 1.0, "in_the_dopant's_sphere": 0.0, "in_its_neighbours'": 0.14}, "undoped_gap_eV": 4.882, "conduction_edge": {"shift_eV": 0.004, "weight_kept_percent": 79, "on_the_dopant_percent": 0.4, "split_in_the_majority_spin_between": [{"shift_eV": -1.158, "weight_percent": 12}, {"shift_eV": 0.089, "weight_percent": 79}], "minority_spin_over_majority_eV": -0.17}, "valence_edge": {"note": "It isn't well defined, since the dopant spreads its weight over levels that lie well apart.", "split_in_the_minority_spin_between": [{"shift_eV": -0.106, "weight_percent": 78}, {"shift_eV": 0.524, "weight_percent": 17}]}, "gap_between_the_cell's_filled_and_empty_bands_at_the_k_points_run_eV": 0.929, "impurity_bands_in_the_gap": [{"spin": "majority", "mean_eV": 0.53, "range_eV": [0.33, 0.73], "filled_percent": 100, "on_the_dopant_percent": 39, "on_its_neighbours_percent": 7, "can_hold_electrons": 3}, {"spin": "minority", "mean_eV": 0.54, "range_eV": [0.34, 0.76], "filled_percent": 100, "on_the_dopant_percent": 39, "on_its_neighbours_percent": 7, "can_hold_electrons": 3}, {"spin": "majority", "mean_eV": 3.83, "range_eV": [3.72, 3.87], "filled_percent": 100, "on_the_dopant_percent": 0, "on_its_neighbours_percent": 24, "can_hold_electrons": 1}], "dopant's_own_levels": [{"shell": "p", "lies": "in the gap", "spin": "majority", "mean_eV": 0.53, "range_eV": [0.33, 0.73], "filled_percent": 100, "on_the_dopant_percent": 40}, {"shell": "p", "lies": "in the gap", "spin": "minority", "mean_eV": 0.55, "range_eV": [0.34, 0.76], "filled_percent": 100, "on_the_dopant_percent": 39}], "energies_looked_at_eV": [-1.3, 7.7]}, "TASK, a meta-GGA made for band gaps": {"k_mesh": "3×3×3, through Γ", "spin": "It was started with a moment, and the array's moments are all parallel. An edge's level is the two spins' mean.", "outcome": "It gives no free carriers.", "moment_bohr_magnetons": {"cell": 1.0, "in_the_dopant's_sphere": 0.0, "in_its_neighbours'": 0.16}, "undoped_gap_eV": 5.874, "gap_change_eV": 0.079, "conduction_edge": {"shift_eV": -0.034, "weight_kept_percent": 78, "on_the_dopant_percent": 0.4, "split_in_the_minority_spin_between": [{"shift_eV": -0.118, "weight_percent": 78}, {"shift_eV": 0.407, "weight_percent": 13}], "minority_spin_over_majority_eV": -0.169}, "valence_edge": {"shift_eV": -0.113, "weight_kept_percent": 78, "on_the_dopant_percent": 3.0, "split_in_the_minority_spin_between": [{"shift_eV": -0.108, "weight_percent": 78}, {"shift_eV": 0.559, "weight_percent": 17}], "minority_spin_over_majority_eV": 0.01}, "gap_between_the_cell's_filled_and_empty_bands_at_the_k_points_run_eV": 1.495, "impurity_bands_in_the_gap": [{"spin": "majority", "mean_eV": 0.68, "range_eV": [0.48, 0.89], "filled_percent": 100, "on_the_dopant_percent": 40, "on_its_neighbours_percent": 6, "can_hold_electrons": 3}, {"spin": "minority", "mean_eV": 0.7, "range_eV": [0.49, 0.93], "filled_percent": 100, "on_the_dopant_percent": 40, "on_its_neighbours_percent": 6, "can_hold_electrons": 3}, {"spin": "majority", "mean_eV": 4.34, "range_eV": [4.27, 4.37], "filled_percent": 100, "on_the_dopant_percent": 0, "on_its_neighbours_percent": 25, "can_hold_electrons": 1}], "dopant's_own_levels": [{"shell": "p", "lies": "in the gap", "spin": "majority", "mean_eV": 0.69, "range_eV": [0.48, 0.89], "filled_percent": 100, "on_the_dopant_percent": 40}, {"shell": "p", "lies": "in the gap", "spin": "minority", "mean_eV": 0.7, "range_eV": [0.49, 0.93], "filled_percent": 100, "on_the_dopant_percent": 40}], "energies_looked_at_eV": [-1.2, 8.9], "notes": ["The cell's own gap is narrower than that between these edges, since other states lie between them."]}, "LAK, a meta-GGA made for gaps and bonding": {"k_mesh": "3×3×3, through Γ", "spin": "It was started with a moment, and the array's moments are all parallel. An edge's level is the two spins' mean.", "outcome": "It gives no free carriers.", "moment_bohr_magnetons": {"cell": 1.0, "in_the_dopant's_sphere": 0.0, "in_its_neighbours'": 0.15}, "undoped_gap_eV": 5.366, "gap_change_eV": 0.082, "conduction_edge": {"shift_eV": -0.024, "weight_kept_percent": 79, "on_the_dopant_percent": 0.4, "split_in_the_minority_spin_between": [{"shift_eV": -0.11, "weight_percent": 79}, {"shift_eV": 0.415, "weight_percent": 12}], "minority_spin_over_majority_eV": -0.173}, "valence_edge": {"shift_eV": -0.106, "weight_kept_percent": 79, "on_the_dopant_percent": 2.7, "split_in_the_minority_spin_between": [{"shift_eV": -0.102, "weight_percent": 79}, {"shift_eV": 0.57, "weight_percent": 16}], "minority_spin_over_majority_eV": 0.008}, "gap_between_the_cell's_filled_and_empty_bands_at_the_k_points_run_eV": 1.297, "impurity_bands_in_the_gap": [{"spin": "majority", "mean_eV": 0.68, "range_eV": [0.47, 0.9], "filled_percent": 100, "on_the_dopant_percent": 39, "on_its_neighbours_percent": 7, "can_hold_electrons": 3}, {"spin": "minority", "mean_eV": 0.7, "range_eV": [0.48, 0.93], "filled_percent": 100, "on_the_dopant_percent": 39, "on_its_neighbours_percent": 7, "can_hold_electrons": 3}, {"spin": "majority", "mean_eV": 4.03, "range_eV": [3.94, 4.06], "filled_percent": 100, "on_the_dopant_percent": 0, "on_its_neighbours_percent": 25, "can_hold_electrons": 1}], "dopant's_own_levels": [{"shell": "p", "lies": "in the gap", "spin": "majority", "mean_eV": 0.69, "range_eV": [0.47, 0.9], "filled_percent": 100, "on_the_dopant_percent": 39}, {"shell": "p", "lies": "in the gap", "spin": "minority", "mean_eV": 0.7, "range_eV": [0.48, 0.93], "filled_percent": 100, "on_the_dopant_percent": 39}], "energies_looked_at_eV": [-1.2, 8.3], "notes": ["The cell's own gap is narrower than that between these edges, since other states lie between them."]}, "no_result": {"HSE06": "It wasn't run in this cell."}, "agreement": "The methods agree on the number of free carriers. At the undoped lattice the gap widens in TASK and LAK."}, "run_times": ["PBEsol relaxation of a doped cell in VASP, 6 runs (72 atoms): 242 to 414 s each on 8 vCPUs (AMD EPYC, Intel Xeon).", "r²SCAN relaxation of a doped cell in VASP, 5 runs (72 to 144 atoms): 803 to 6,558 s each on 32 vCPUs (AMD EPYC, Intel Xeon).", "r²SCAN bands of the doped cell in VASP (144 atoms): 3,100 s on 32 vCPUs (AMD EPYC).", "r²SCAN bands of the undoped cell in VASP (144 atoms): 702 s on 32 vCPUs (AMD EPYC).", "TASK bands of the doped cell in VASP (144 atoms): 2,510 s on 32 vCPUs (Intel Xeon).", "TASK bands of the undoped cell in VASP (144 atoms): 846 s on 32 vCPUs (Intel Xeon).", "LAK bands of the doped cell in VASP (144 atoms): 2,813 s on 32 vCPUs (AMD EPYC).", "LAK bands of the undoped cell in VASP (144 atoms): 927 s on 32 vCPUs (AMD EPYC).", "r²SCAN stress of the doped cell in VASP (144 atoms): 3,443 s on 32 vCPUs (AMD EPYC).", "r²SCAN stress of the undoped cell in VASP (144 atoms): 2,342 s on 32 vCPUs (AMD EPYC)."]}